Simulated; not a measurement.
{"formula": "La4As2O3S6", "space_group": "Iba2", "property": "infrared spectrum", "method": {"name": "r²SCAN, from the harmonic vibrations at Γ and the Born charges", "program": "dft", "known_error": "In our tests of r²SCAN on 200 measured infrared and Raman lines of 41 crystals, half of the frequencies were within 1.6% and nine in ten within 7%, soft ones worst, but no intensity was compared with a measurement."}, "notes": ["By symmetry, the optical modes are 22A2, seen in Raman spectra alone; and 21A1 + 22B1 + 22B2, seen in both Raman and infrared spectra.", "Only a few kinds of bond are examined in naming a mode's motion, so it may also stretch others.", "The lines are at their harmonic, transverse frequencies. Stability away from Γ wasn't calculated. Intensities are areas, averaged over directions and for a mole of the formula as it's written. A relative one has the largest as 100, and is null where symmetry forbids the line. Brackets give the direction of the field that is absorbed. Only the main shares of the kinetic energy are given.", "The remaining notes are on the crystal's structure and ground state.", "The gap in r²SCAN is typically 20 to 30% too narrow, by our tests."], "structure": {"cell": {"a": 12.142, "b": 19.193, "c": 5.887}, "sites": [["La", "8c", 0.101, 0.0745, 0.0004], ["La", "8c", 0.1082, 0.2212, 0.5], ["As", "8c", 0.1259, 0.3939, 0.1117], ["O", "4a", 0, 0, 0.2569], ["O", "8c", 0.0004, 0.1559, 0.7553], ["S", "8c", 0.1325, 0.2784, 0.0021], ["S", "8c", 0.1605, 0.3757, 0.48], ["S", "8c", 0.202, 0.0758, 0.4996]], "relaxed_in": "r²SCAN", "starting_structure": "a calculated one from the Materials Project"}, "values": {"infrared_active_lines": 65, "strongest_line_cm-1": 298, "its_intensity_km_per_mol": 1495, "total_intensity_km_per_mol": 9346, "highest_polar_longitudinal_frequency_cm-1": 503, "lines": [{"frequency_cm-1": 56, "symmetry": "A2", "relative_intensity": null, "raman_active": true, "kinetic_energy": "La 59%, As 19%, S 17%"}, {"frequency_cm-1": 58, "symmetry": "B1 (∥ a)", "relative_intensity": 0, "raman_active": true, "kinetic_energy": "La 46%, As 27%, S 26%"}, {"frequency_cm-1": 59, "symmetry": "B2 (∥ b)", "relative_intensity": 0, "raman_active": true, "kinetic_energy": "La 39%, As 33%, S 26%"}, {"frequency_cm-1": 66, "symmetry": "A1 (∥ c)", "relative_intensity": 0, "raman_active": true, "kinetic_energy": "La 46%, As 30%, S 22%"}, {"frequency_cm-1": 66, "symmetry": "B1 (∥ a)", "relative_intensity": 0, "raman_active": true, "kinetic_energy": "As 56%, S 35%"}, {"frequency_cm-1": 66, "symmetry": "A2", "relative_intensity": null, "raman_active": true, "kinetic_energy": "As 49%, S 33%, La 16%"}, {"frequency_cm-1": 77, "symmetry": "B2 (∥ b)", "relative_intensity": 1, "raman_active": true, "kinetic_energy": "La 48%, As 27%, S 23%"}, {"frequency_cm-1": 77, "symmetry": "B2 (∥ b)", "relative_intensity": 0, "raman_active": true, "kinetic_energy": "La 48%, As 28%, S 22%"}, {"frequency_cm-1": 80, "symmetry": "A1 (∥ c)", "relative_intensity": 5, "raman_active": true, "kinetic_energy": "As 46%, La 29%, S 24%"}, {"frequency_cm-1": 84, "symmetry": "B1 (∥ a)", "relative_intensity": 2, "raman_active": true, "kinetic_energy": "La 45%, S 28%, As 25%"}, {"frequency_cm-1": 87, "symmetry": "A2", "relative_intensity": null, "raman_active": true, "kinetic_energy": "La 58%, S 32%"}, {"frequency_cm-1": 89, "symmetry": "A1 (∥ c)", "relative_intensity": 0, "raman_active": true, "kinetic_energy": "La 85%"}, {"frequency_cm-1": 97, "symmetry": "A2", "relative_intensity": null, "raman_active": true, "kinetic_energy": "As 54%, S 31%"}, {"frequency_cm-1": 101, "symmetry": "A1 (∥ c)", "relative_intensity": 0, "raman_active": true, "kinetic_energy": "La 57%, S 23%, As 19%"}, {"frequency_cm-1": 102, "symmetry": "A1 (∥ c)", "relative_intensity": 4, "raman_active": true, "kinetic_energy": "As 37%, S 37%, La 26%"}, {"frequency_cm-1": 105, "symmetry": "B2 (∥ b)", "relative_intensity": 2, "raman_active": true, "kinetic_energy": "La 48%, As 27%, S 25%"}, {"frequency_cm-1": 106, "symmetry": "A2", "relative_intensity": null, "raman_active": true, "kinetic_energy": "As 42%, La 30%, S 28%"}, {"frequency_cm-1": 109, "symmetry": "B1 (∥ a)", "relative_intensity": 1, "raman_active": true, "kinetic_energy": "La 49%, S 27%, As 24%"}, {"frequency_cm-1": 112, "symmetry": "B1 (∥ a)", "relative_intensity": 0, "raman_active": true, "kinetic_energy": "La 91%"}, {"frequency_cm-1": 114, "symmetry": "B2 (∥ b)", "relative_intensity": 0, "raman_active": true, "kinetic_energy": "La 83%"}, {"frequency_cm-1": 119, "symmetry": "B1 (∥ a)", "relative_intensity": 2, "raman_active": true, "kinetic_energy": "La 86%"}, {"frequency_cm-1": 121, "symmetry": "B2 (∥ b)", "relative_intensity": 2, "raman_active": true, "kinetic_energy": "La 53%, As 29%, S 18%"}, {"frequency_cm-1": 124, "symmetry": "A1 (∥ c)", "relative_intensity": 1, "raman_active": true, "kinetic_energy": "La 44%, S 31%, As 24%"}, {"frequency_cm-1": 125, "symmetry": "A2", "relative_intensity": null, "raman_active": true, "kinetic_energy": "La 78%, S 20%"}, {"frequency_cm-1": 129, "symmetry": "A2", "relative_intensity": null, "raman_active": true, "kinetic_energy": "La 92%"}, {"frequency_cm-1": 134, "symmetry": "B1 (∥ a)", "relative_intensity": 14, "raman_active": true, "kinetic_energy": "S 46%, La 35%, As 19%"}, {"frequency_cm-1": 135, "symmetry": "A1 (∥ c)", "relative_intensity": 2, "raman_active": true, "kinetic_energy": "S 55%, La 32%"}, {"frequency_cm-1": 139, "symmetry": "A2", "relative_intensity": null, "raman_active": true, "kinetic_energy": "La 85%"}, {"frequency_cm-1": 142, "symmetry": "B2 (∥ b)", "relative_intensity": 0, "raman_active": true, "kinetic_energy": "S 51%, La 35%"}, {"frequency_cm-1": 145, "symmetry": "B1 (∥ a)", "relative_intensity": 0, "raman_active": true, "kinetic_energy": "S 50%, La 47%"}, {"frequency_cm-1": 146, "symmetry": "A2", "relative_intensity": null, "raman_active": true, "kinetic_energy": "S 65%, La 32%"}, {"frequency_cm-1": 148, "symmetry": "B2 (∥ b)", "relative_intensity": 0, "raman_active": true, "kinetic_energy": "La 54%, S 38%"}, {"frequency_cm-1": 157, "symmetry": "A1 (∥ c)", "relative_intensity": 0, "raman_active": true, "kinetic_energy": "S 84%"}, {"frequency_cm-1": 162, "symmetry": "B2 (∥ b)", "relative_intensity": 3, "raman_active": true, "kinetic_energy": "S 73%, La 25%"}, {"frequency_cm-1": 162, "symmetry": "B1 (∥ a)", "relative_intensity": 0, "raman_active": true, "kinetic_energy": "La 78%, S 20%"}, {"frequency_cm-1": 163, "symmetry": "A2", "relative_intensity": null, "raman_active": true, "kinetic_energy": "S 79%, La 20%"}, {"frequency_cm-1": 166, "symmetry": "B1 (∥ a)", "relative_intensity": 0, "raman_active": true, "kinetic_energy": "S 83%, La 16%"}, {"frequency_cm-1": 168, "symmetry": "B2 (∥ b)", "relative_intensity": 18, "raman_active": true, "kinetic_energy": "S 81%"}, {"frequency_cm-1": 172, "symmetry": "A2", "relative_intensity": null, "raman_active": true, "kinetic_energy": "S 85%"}, {"frequency_cm-1": 178, "symmetry": "B1 (∥ a)", "relative_intensity": 3, "raman_active": true, "kinetic_energy": "S 67%, La 21%"}, {"frequency_cm-1": 179, "symmetry": "A1 (∥ c)", "relative_intensity": 2, "raman_active": true, "kinetic_energy": "S 79%"}, {"frequency_cm-1": 184, "symmetry": "B2 (∥ b)", "relative_intensity": 0, "raman_active": true, "kinetic_energy": "La 71%, S 25%"}, {"frequency_cm-1": 185, "symmetry": "A1 (∥ c)", "relative_intensity": 0, "raman_active": true, "kinetic_energy": "La 78%, S 16%"}, {"frequency_cm-1": 187, "symmetry": "A2", "relative_intensity": null, "raman_active": true, "kinetic_energy": "La 84%"}, {"frequency_cm-1": 196, "symmetry": "A1 (∥ c)", "relative_intensity": 0, "raman_active": true, "kinetic_energy": "La 84%"}, {"frequency_cm-1": 211, "symmetry": "A1 (∥ c)", "relative_intensity": 30, "raman_active": true, "kinetic_energy": "S 83%"}, {"frequency_cm-1": 215, "symmetry": "B2 (∥ b)", "relative_intensity": 2, "raman_active": true, "kinetic_energy": "S 88%"}, {"frequency_cm-1": 216, "symmetry": "A2", "relative_intensity": null, "raman_active": true, "kinetic_energy": "S 84%"}, {"frequency_cm-1": 216, "symmetry": "B1 (∥ a)", "relative_intensity": 0, "raman_active": true, "kinetic_energy": "S 87%"}, {"frequency_cm-1": 224, "symmetry": "B2 (∥ b)", "relative_intensity": 10, "raman_active": true, "kinetic_energy": "S 83%"}, {"frequency_cm-1": 227, "symmetry": "A1 (∥ c)", "relative_intensity": 0, "raman_active": true, "kinetic_energy": "S 83%"}, {"frequency_cm-1": 228, "symmetry": "B1 (∥ a)", "relative_intensity": 34, "raman_active": true, "kinetic_energy": "S 83%"}, {"frequency_cm-1": 229, "symmetry": "A2", "relative_intensity": null, "raman_active": true, "kinetic_energy": "S 92%"}, {"frequency_cm-1": 233, "symmetry": "B1 (∥ a)", "relative_intensity": 3, "raman_active": true, "kinetic_energy": "S 82%"}, {"frequency_cm-1": 234, "symmetry": "A2", "relative_intensity": null, "raman_active": true, "kinetic_energy": "S 75%, As 19%"}, {"frequency_cm-1": 234, "symmetry": "A1 (∥ c)", "relative_intensity": 0, "raman_active": true, "kinetic_energy": "S 86%"}, {"frequency_cm-1": 241, "symmetry": "B2 (∥ b)", "relative_intensity": 5, "raman_active": true, "kinetic_energy": "S 77%"}, {"frequency_cm-1": 252, "symmetry": "B2 (∥ b)", "relative_intensity": 0, "raman_active": true, "kinetic_energy": "O 90%", "motion": "stretches La–O"}, {"frequency_cm-1": 253, "symmetry": "A1 (∥ c)", "relative_intensity": 50, "raman_active": true, "kinetic_energy": "O 88%", "motion": "stretches La–O"}, {"frequency_cm-1": 278, "symmetry": "B1 (∥ a)", "relative_intensity": 10, "raman_active": true, "kinetic_energy": "O 81%", "motion": "stretches La–O"}, {"frequency_cm-1": 289, "symmetry": "A1 (∥ c)", "relative_intensity": 23, "raman_active": true, "kinetic_energy": "O 94%", "motion": "stretches La–O"}, {"frequency_cm-1": 298, "symmetry": "B2 (∥ b)", "relative_intensity": 100, "raman_active": true, "kinetic_energy": "O 46%, S 37%", "motion": "stretches La–O and As–S"}, {"frequency_cm-1": 300, "symmetry": "B1 (∥ a)", "relative_intensity": 33, "raman_active": true, "kinetic_energy": "O 47%, S 38%", "motion": "stretches La–O and As–S"}, {"frequency_cm-1": 301, "symmetry": "A1 (∥ c)", "relative_intensity": 2, "raman_active": true, "kinetic_energy": "S 55%, As 23%, O 21%", "motion": "stretches As–S"}, {"frequency_cm-1": 302, "symmetry": "A2", "relative_intensity": null, "raman_active": true, "kinetic_energy": "S 53%, O 25%, As 21%", "motion": "stretches As–S"}, {"frequency_cm-1": 316, "symmetry": "B1 (∥ a)", "relative_intensity": 28, "raman_active": true, "kinetic_energy": "O 53%, S 33%", "motion": "stretches La–O and As–S"}, {"frequency_cm-1": 317, "symmetry": "B2 (∥ b)", "relative_intensity": 12, "raman_active": true, "kinetic_energy": "O 82%", "motion": "stretches La–O"}, {"frequency_cm-1": 325, "symmetry": "B2 (∥ b)", "relative_intensity": 0, "raman_active": true, "kinetic_energy": "O 90%", "motion": "stretches La–O"}, {"frequency_cm-1": 327, "symmetry": "A1 (∥ c)", "relative_intensity": 68, "raman_active": true, "kinetic_energy": "O 88%", "motion": "stretches La–O"}, {"frequency_cm-1": 329, "symmetry": "A2", "relative_intensity": null, "raman_active": true, "kinetic_energy": "O 84%", "motion": "stretches La–O"}, {"frequency_cm-1": 341, "symmetry": "A2", "relative_intensity": null, "raman_active": true, "kinetic_energy": "S 68%, As 23%", "motion": "stretches As–S"}, {"frequency_cm-1": 345, "symmetry": "A1 (∥ c)", "relative_intensity": 28, "raman_active": true, "kinetic_energy": "S 70%, As 25%", "motion": "stretches As–S"}, {"frequency_cm-1": 346, "symmetry": "B1 (∥ a)", "relative_intensity": 6, "raman_active": true, "kinetic_energy": "S 54%, O 28%, As 18%", "motion": "stretches As–S"}, {"frequency_cm-1": 349, "symmetry": "B2 (∥ b)", "relative_intensity": 10, "raman_active": true, "kinetic_energy": "S 70%, As 24%", "motion": "stretches As–S"}, {"frequency_cm-1": 364, "symmetry": "A2", "relative_intensity": null, "raman_active": true, "kinetic_energy": "O 55%, S 33%", "motion": "stretches La–O and As–S"}, {"frequency_cm-1": 372, "symmetry": "B1 (∥ a)", "relative_intensity": 0, "raman_active": true, "kinetic_energy": "O 96%", "motion": "stretches La–O"}, {"frequency_cm-1": 374, "symmetry": "B2 (∥ b)", "relative_intensity": 34, "raman_active": true, "kinetic_energy": "O 57%, S 32%", "motion": "stretches La–O"}, {"frequency_cm-1": 381, "symmetry": "B1 (∥ a)", "relative_intensity": 15, "raman_active": true, "kinetic_energy": "S 75%, As 19%", "motion": "stretches As–S"}, {"frequency_cm-1": 382, "symmetry": "B2 (∥ b)", "relative_intensity": 0, "raman_active": true, "kinetic_energy": "S 79%, As 19%", "motion": "stretches As–S"}, {"frequency_cm-1": 388, "symmetry": "A1 (∥ c)", "relative_intensity": 1, "raman_active": true, "kinetic_energy": "S 78%, As 19%", "motion": "stretches As–S"}, {"frequency_cm-1": 389, "symmetry": "A2", "relative_intensity": null, "raman_active": true, "kinetic_energy": "S 63%, O 21%, As 15%", "motion": "stretches As–S"}, {"frequency_cm-1": 447, "symmetry": "A1 (∥ c)", "relative_intensity": 0, "raman_active": true, "kinetic_energy": "O 75%, S 18%", "motion": "stretches La–O"}, {"frequency_cm-1": 457, "symmetry": "B1 (∥ a)", "relative_intensity": 38, "raman_active": true, "kinetic_energy": "O 75%, S 18%", "motion": "stretches La–O"}, {"frequency_cm-1": 469, "symmetry": "A2", "relative_intensity": null, "raman_active": true, "kinetic_energy": "O 94%", "motion": "stretches La–O"}, {"frequency_cm-1": 482, "symmetry": "B1 (∥ a)", "relative_intensity": 13, "raman_active": true, "kinetic_energy": "O 96%", "motion": "stretches La–O"}, {"frequency_cm-1": 489, "symmetry": "B2 (∥ b)", "relative_intensity": 0, "raman_active": true, "kinetic_energy": "O 94%", "motion": "stretches La–O"}, {"frequency_cm-1": 496, "symmetry": "A2", "relative_intensity": null, "raman_active": true, "kinetic_energy": "O 95%", "motion": "stretches La–O"}]}, "ground_state": {"method": "r²SCAN", "program": "dft", "energy_above_hull_meV_per_atom": 0, "magnetic_order": "none"}, "notes_on_the_results": {"notes": ["The Born charges, as means over directions and each element's atoms, are 4.23 for La, 1.90 for As, −3.09 for O and −1.90 for S. A line's dipole needn't follow from the mean Born charges, since their principal values run from 0.85 to 2.56 for As and from −2.84 to −1.01 for S."]}, "run_times": {"this_property": ["r²SCAN DFPT Γ-point phonons, permittivity and Born charges with their ground state (30 atoms, 24 k-points, further k-points of its own for the field's response): 3.3 min on 16 vCPUs (Intel Xeon)."]}}